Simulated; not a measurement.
{"formula": "CsCuZrSe3", "space_group": "Cmcm", "property": "Seebeck coefficient against doping and temperature", "of": {"carriers": "electrons"}, "method": {"name": "Boltzmann equation at a constant relaxation time, on r²SCAN's bands with spin–orbit coupling and without rVV10", "program": "The DFT code and BoltzTraP2 26.3.1", "known_error": "In our tests on 18 doped crystals with gaps under 1 eV in r²SCAN, it missed 76 measured coefficients by 24 μV/K in the median, and nine in ten by under 100. Our checks add no k-points between the lines that a note describes, so a value can occasionally be off by several times what they show, above all where many bands cross near an edge, as in a supercell."}, "notes": ["The undoped values hang on the gap, and the coefficient above all on the assumption that electrons and holes have the same relaxation time. At 300 K they hold only for a perfect crystal, since a real one's defects can outnumber so few carriers.", "Each mass is that of one parabolic band with as many electrons and the same conductivity or Seebeck coefficient. Those are of the electrons alone, and count the undoped crystal's own among them.", "While one sign of carrier conducts, the coefficient depends on how the relaxation time changes with energy, and not on its length. The second set of values has scattering in proportion to the density of states, which in doped crystals missed measurements by more, nearly always falling short, and sometimes had the wrong sign.", "The highest power factor is sought among the dopings of 10¹⁷ to 10²¹ per cm³ that give the coefficient the carriers' own sign, and leave the Fermi level within 0.5 eV of the gap.", "Doping only moves the Fermi level in the static crystal's bands, which is crude at 10²¹ per cm³. Phonon drag and polarons are left out, and whether the crystal can be so doped or so heated isn't calculated.", "The remaining notes are on the crystal's structure and ground state.", "r²SCAN+rVV10 puts Cu's and Ag's filled d levels too high, so such a compound's gap is typically 0.6 to 1.1 eV too narrow, and can close."], "caution": "Some of these results are doubtful; see the notes after them.", "values": {"net_doping_per_cm3": [1e+18, 1e+19, 1e+20, 1e+21], "seebeck_coefficient_microvolt_per_K": {"300 K": [-615, -417, -228, -51], "600 K": [-179, -462, -285, -85], "900 K": [-10, -169, -301, -111]}, "seebeck_coefficient_with_scattering_by_density_of_states_microvolt_per_K": {"300 K": [-541, -347, -180, -74], "600 K": [216, -386, -278, -97], "900 K": [199, 90, -276, -111]}, "seebeck_coefficient_by_axis_microvolt_per_K": {"a": {"300 K": [-619, -422, -231, -52], "600 K": [-269, -469, -287, -85], "900 K": [-90, -234, -304, -108]}, "b": {"300 K": [-517, -320, -132, -9], "600 K": [-182, -382, -204, -39], "900 K": [-19, -149, -236, -69]}, "c": {"300 K": [-564, -368, -175, null], "600 K": [485, -156, -258, null], "900 K": [373, 354, -220, -273]}}, "conductivity_over_relaxation_time_1e18_per_ohm_m_s": {"300 K": [0.04, 0.4, 3.9, 35], "600 K": [0.1, 0.38, 3.7, 33], "900 K": [0.77, 0.82, 3.5, 31]}, "conductivity_over_relaxation_time_by_axis_1e18_per_ohm_m_s": {"a": {"300 K": [0.11, 1.1, 11, 100], "600 K": [0.27, 1.1, 11, 98], "900 K": [1.9, 2.2, 10, 92]}, "b": {"300 K": [0.0038, 0.036, 0.27, 0.63], "600 K": [0.0044, 0.017, 0.14, 0.6], "900 K": [0.023, 0.025, 0.1, 0.55]}, "c": {"300 K": [0.0027, 0.026, 0.23, null], "600 K": [0.036, 0.022, 0.16, null], "900 K": [0.4, 0.27, 0.21, 2.0]}}, "undoped_seebeck_coefficient_microvolt_per_K": {"300 K": 150, "600 K": 42, "900 K": 9}, "undoped_seebeck_coefficient_with_scattering_by_density_of_states_microvolt_per_K": {"300 K": 669, "600 K": 336, "900 K": 208}, "undoped_seebeck_coefficient_by_axis_microvolt_per_K": {"a": {"300 K": -7, "600 K": -57, "900 K": -71}, "b": {"300 K": -23, "600 K": 5, "900 K": -4}, "c": {"300 K": 859, "600 K": 500, "900 K": 373}}, "undoped_conductivity_over_relaxation_time_1e18_per_ohm_m_s": {"300 K": 0.00034, "600 K": 0.1, "900 K": 0.78}, "undoped_conductivity_over_relaxation_time_by_axis_1e18_per_ohm_m_s": {"a": {"300 K": 0.00081, "600 K": 0.24, "900 K": 1.9}, "b": {"300 K": 2.6e-05, "600 K": 0.0042, "900 K": 0.023}, "c": {"300 K": 0.00018, "600 K": 0.053, "900 K": 0.41}}, "undoped_carriers_of_each_sign_per_cm3": {"300 K": 3300000000000000.0, "600 K": 1.1e+18, "900 K": 9.6e+18}, "fermi_level_above_the_conduction_band_bottom_eV": {"300 K": [-0.11, -0.05, 0.02, 0.15], "600 K": [-0.26, -0.16, -0.04, 0.15], "900 K": [-0.29, -0.26, -0.11, 0.14]}, "conductivity_mass_in_electron_masses": {"300 K": [0.71, 0.71, 0.72, 0.8], "600 K": [0.76, 0.76, 0.77, 0.84], "900 K": [0.81, 0.81, 0.82, 0.89]}, "seebeck_mass_in_electron_masses": {"300 K": [2.6, 2.6, 2.6, 1.7], "600 K": [2.2, 2.1, 2.1, 1.5], "900 K": [1.8, 1.8, 1.7, 1.4]}, "highest_power_factor_over_relaxation_time_1e10_W_per_m_K2_s": {"300 K": 24, "600 K": 40, "900 K": 49}, "doping_at_that_power_factor_per_cm3": {"300 K": 3e+20, "600 K": 3e+20, "900 K": 4e+20}, "seebeck_coefficient_at_that_power_factor_microvolt_per_K": {"300 K": -154, "600 K": -180, "900 K": -182}, "gap_of_these_bands_eV": 0.48}, "structure": {"cell": {"a": 3.902, "b": 15.871, "c": 10.21}, "sites": [["Cs", "4c", 0, 0.2556, 0.25], ["Cu", "4c", 0, 0.534, 0.25], ["Zr", "4a", 0, 0, 0], ["Se", "4c", 0, 0.9418, 0.25], ["Se", "8f", 0, 0.3854, 0.5511]], "relaxed_in": "r²SCAN+rVV10", "starting_structure": "a measured one from the Crystallography Open Database"}, "ground_state": {"method": "r²SCAN+rVV10", "program": "dft", "energy_above_hull_meV_per_atom": 0, "magnetic_order": "none"}, "notes_on_the_results": {"notes": ["The undoped crystal's own electrons and holes change the coefficient by 10 μV/K or more up to 10¹⁹ per cm³ at 600 K and up to 10²⁰ at 900 K, and the second set's often at heavier doping and lower temperature too. Those values hang on the gap, and on giving electrons and holes the same relaxation time. r²SCAN usually makes a gap too narrow. HSE06 gives these bands a gap of 0.95 eV.", "The bands have a gap of 0.48 eV, against a gap of 0.51 eV without spin–orbit coupling.", "Within 0.3 eV of their bottom, the conduction bands have minima at Γ (one valley), at the zone-boundary point k = (0, 0, 0.5) (one valley, 0.05 eV higher) and at the zone-boundary point k = (0.5, 0.5, 0) (one valley, 0.29 eV higher). Here k is in the reciprocal axes of the conventional cell. Valleys with a barrier of under 15 meV between them count as one. Where two bands cross, the interpolation can make the crossing look like a valley.", "The sums count the calculated bands' states within 1.2 eV of the band edges, with BoltzTraP2's limit on the Fermi function's argument (fd._FD_XMAX) set to 60. For the second set, our script finds the mean squared velocity at each energy in bins of 0.005 meV, on up to eight randomly shifted k-meshes.", "BoltzTraP2 interpolated the bands from 211 k-points that symmetry leaves distinct, and misses further points near the edges by about 1 meV. The crystal's lattice planes lie up to 10.2 Å apart, so each k-point near a band edge was put on a line of 12 across the zone, at right angles to those planes. As a check, the sums were repeated with lines of half as many, and with a Fourier series that is smoother from one line to the next, each time with other random shifts. That changes the given tables of Seebeck coefficients and conductivities by 5% or less, with a coefficient's size taken as at least 86 μV/K and at most 500. Any that it changes by over 5%, or doesn't give, is null, as is an axis's coefficient wherever its conductivity is. So is any mass or power factor that rests on one, or itself changes by over 10%, or whose best doping isn't settled.", "The values without an axis are for grains of all orientations side by side. It can conduct under 5% as well along b and along c as it does at best, so the coefficient there is of little use, and a few carriers of the other sign can set it."]}, "run_times": {"this_property": ["r²SCAN single point, 2 runs (12 atoms): 14 s (48 k-points) and 19 s (120 k-points) on 4 vCPUs (AMD EPYC).", "r²SCAN single point with band energies (12 atoms, 80 k-points, bands at 99 k-points): 15 s on 16 vCPUs (AMD EPYC).", "r²SCAN single point with band energies (12 atoms, 80 k-points, bands at 8 k-points): 19 s on 4 vCPUs (AMD EPYC).", "r²SCAN+SOC single point with band energies, 3 runs (12 atoms, 81 k-points): from 17 s (bands at 46 k-points) to 74 s (bands at 91 k-points) on 16 vCPUs, summing to 1.9 min.", "r²SCAN+SOC single point with band energies (12 atoms, 81 k-points, bands at 72 k-points): 5.5 min on 4 vCPUs (Intel Xeon).", "BoltzTraP2, band interpolation and Boltzmann transport, 3 runs (12 atoms, 11 bands): from 13 s (211 irreducible k-points) to 14 s (165 irreducible k-points) on 4 vCPUs (AMD EPYC), summing to 40 s.", "BoltzTraP2, band interpolation and search for valleys (12 atoms, 11 bands, 145 irreducible k-points): 3 s on 4 vCPUs (AMD EPYC).", "Together these used 62 vCPU-minutes."]}}